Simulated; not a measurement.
{"formula": "AlTiO3", "space_group": "P1", "property": "phonon spectrum", "method": {"name": "harmonic phonons by finite displacements in r²SCAN+U", "program": "The DFT code for the forces and phonopy 4.13 for the interpolation, with our own scripts for the force constants and sums", "known_error": "In our tests of r²SCAN on magnetic insulators, mostly with a U, the highest optical frequency at Γ, without any longitudinal shift, was typically 1% from the measured one and at worst 35% (17 crystals), and the entropy, which lacks the spins' part, up to 22% too low (4)."}, "notes": ["The force constants are from frozen waves at 20 distinct wavevectors, on a superlattice that is at least 10 Å across.", "The LO–TO splitting is from Born charges and ε∞ found by perturbation theory with PBEsol+U, on the crystal as relaxed in PBEsol+U, with a U of 4 eV on Ti, so the longitudinal modes and the highest frequency are less sure than the rest.", "The optical frequencies at Γ are without the shift of the longitudinal modes.", "The sums over the modes are given whether or not the crystal survives to each temperature, and leave out anharmonicity, thermal expansion and the spins' part.", "An instability between the calculated wavevectors could be missed, as could a weak one to a uniform strain.", "The Debye temperature is that of a Debye spectrum with the same mean frequency, and can lie far from the usual one, which rests on the sound waves.", "The dispersion's lines are in the reciprocal axes of the conventional cell, and run from Γ up to the wave that doubles the primitive cell. A point with * is interpolated, which is least sure for the lowest branches, and can make a real mode imaginary. At ζ = 0 the longitudinal modes have their shift for that direction.", "Wavevectors q are in the reciprocal axes of the conventional cell.", "The remaining notes are on the crystal's structure and ground state.", "The crystal's structure is within 0.1 Å of space group P-1.", "r²SCAN+U can choose the wrong magnetic order, or give one to a crystal that really has none.", "A U can give moments to a compound with one d electron that really has none, as it does the metal SrVO₃, and VO₂, whose ions really pair.", "With a U, an order of the d orbitals can distort a crystal far more than it really does."], "caution": "Some of these results are doubtful; see the notes after them.", "values": {"has_imaginary_modes": false, "highest_frequency_cm-1": 793, "optical_frequencies_at_gamma_cm-1": [235, 269, 296, 304, 318, 330, 333, 355, 361, 378, 394, 409, 419, 451, 474, 484, 493, 506, 521, 534, 568, 581, 597, 635, 669, 671, 731], "highest_longitudinal_frequency_at_gamma_cm-1": 793, "frequencies_at_zone_boundary_cm-1": {"q = (1/2, 0, 0)": [157, 172, 178, 199, 246, 267, 311, 330, 334, 344, 346, 378, 388, 403, 415, 434, 444, 460, 468, 479, 510, 527, 549, 565, 584, 610, 674, 694, 751, 762], "q = (1/2, 1/2, 0)": [158, 198, 200, 215, 250, 276, 284, 301, 320, 341, 348, 357, 386, 405, 410, 415, 439, 455, 489, 500, 523, 539, 554, 569, 590, 626, 651, 674, 722, 732], "q = (0, 1/2, 0)": [159, 179, 192, 207, 245, 255, 320, 324, 337, 353, 357, 369, 375, 394, 408, 434, 444, 454, 467, 480, 522, 535, 557, 564, 581, 616, 664, 678, 712, 744], "q = (1/2, 1/2, 1/2)": [162, 168, 186, 203, 239, 253, 310, 324, 337, 346, 368, 374, 381, 393, 414, 429, 453, 467, 474, 483, 511, 537, 550, 576, 580, 593, 665, 688, 721, 739], "q = (0, 0, 1/2)": [163, 174, 181, 200, 217, 297, 305, 315, 327, 350, 356, 362, 389, 400, 415, 430, 448, 469, 480, 489, 507, 516, 567, 583, 590, 615, 665, 675, 769, 790], "q = (0, 1/2, 1/2)": [166, 187, 215, 231, 253, 269, 275, 296, 316, 331, 346, 365, 388, 393, 420, 427, 440, 454, 492, 506, 528, 552, 565, 571, 586, 619, 627, 678, 712, 743], "q = (1/2, 0, 1/2)": [173, 198, 208, 226, 242, 253, 280, 312, 316, 334, 357, 367, 383, 392, 410, 424, 450, 464, 482, 505, 515, 535, 563, 568, 593, 623, 645, 706, 718, 746]}, "dispersion_cm-1": {"(ζ, 0, 0)": {"ζ = 0": [0, 0, 0, 237, 271, 299, 307, 325, 331, 334, 357, 366, 378, 403, 414, 432, 451, 477, 484, 503, 516, 532, 561, 573, 589, 635, 669, 671, 731, 793], "ζ = 1/4*": [92, 106, 181, 225, 251, 263, 293, 316, 329, 337, 359, 371, 384, 404, 424, 443, 451, 470, 477, 489, 508, 532, 546, 570, 593, 620, 671, 687, 733, 780], "ζ = 1/2": [157, 172, 178, 199, 246, 267, 311, 330, 334, 344, 346, 378, 388, 403, 415, 434, 444, 460, 468, 479, 510, 527, 549, 565, 584, 610, 674, 694, 751, 762]}, "(0, ζ, 0)": {"ζ = 0": [0, 0, 0, 235, 270, 297, 308, 318, 331, 339, 360, 362, 386, 403, 409, 421, 452, 474, 491, 506, 520, 532, 567, 570, 597, 629, 669, 671, 730, 766], "ζ = 1/4": [92, 112, 179, 221, 249, 274, 290, 321, 337, 346, 357, 373, 377, 407, 423, 432, 443, 462, 475, 496, 519, 527, 552, 578, 592, 620, 663, 684, 700, 743], "ζ = 1/2": [159, 179, 192, 207, 245, 255, 320, 324, 337, 353, 357, 369, 375, 394, 408, 434, 444, 454, 467, 480, 522, 535, 557, 564, 581, 616, 664, 678, 712, 744]}, "(0, 0, ζ)": {"ζ = 0": [0, 0, 0, 235, 270, 303, 304, 318, 331, 340, 356, 378, 387, 402, 414, 420, 451, 482, 491, 506, 519, 534, 567, 580, 593, 615, 669, 671, 731, 789], "ζ = 1/4*": [88, 102, 169, 224, 246, 259, 306, 318, 343, 351, 354, 380, 384, 395, 418, 427, 447, 479, 488, 498, 512, 520, 568, 582, 594, 612, 668, 674, 752, 789], "ζ = 1/2": [163, 174, 181, 200, 217, 297, 305, 315, 327, 350, 356, 362, 389, 400, 415, 430, 448, 469, 480, 489, 507, 516, 567, 583, 590, 615, 665, 675, 769, 790]}}, "density_of_states": {"bin_width_cm-1": 40, "percent_of_modes": [0, 0, 1, 2, 4, 7, 5, 7, 9, 8, 9, 9, 6, 7, 7, 4, 4, 4, 4, 1]}, "mean_frequency_cm-1": 431, "mean_frequency_by_element_cm-1": {"Al": 409, "Ti": 299, "O": 483}, "debye_temperature_of_the_mean_frequency_K": 827, "widest_gap_cm-1": 0, "zero_point_energy_meV_per_atom": 80.2, "vibrational_free_energy_meV_per_atom": {"50 K": 80, "100 K": 80, "200 K": 75, "298 K": 65, "600 K": 0, "1000 K": -141}, "vibrational_entropy_J_per_K_mol_atoms": {"50 K": 0.2, "100 K": 1.7, "200 K": 7.2, "298 K": 13.2, "600 K": 27.5, "1000 K": 39.5}, "isochoric_heat_capacity_J_per_K_mol_atoms": {"50 K": 0.7, "100 K": 4.2, "200 K": 12.4, "298 K": 17.4, "600 K": 22.6, "1000 K": 24.1}, "isochoric_specific_heat_at_298_K_J_per_g_K": 0.709, "mean_on_site_force_constant_N_per_m": {"Al": 298, "Ti": 302, "O": 242}, "rms_displacement_along_one_axis_at_298_K_Å": {"Al": 0.059, "Ti": 0.058, "O": 0.065}, "rms_displacement_along_one_axis_at_0_K_Å": {"Al": 0.043, "Ti": 0.038, "O": 0.05}, "rms_displacement_by_axis_at_298_K_Å": {"Al": {"a": 0.057, "b": 0.059, "c": 0.059}, "Ti": {"a": 0.058, "b": 0.059, "c": 0.058}, "O": {"a": 0.063, "b": 0.064, "c": 0.066}}}, "structure": {"cell": {"a": 4.926, "b": 4.933, "c": 5.328, "alpha": 63.46, "beta": 63.83, "gamma": 60.2}, "sites": [["Al", "1a", 0, 0, 0], ["Al", "1a", 0.3038, 0.3044, 0.0909], ["Ti", "1a", 0.5147, 0.5011, 0.4851], ["Ti", "1a", 0.7854, 0.8113, 0.6061], ["O", "1a", 0.1069, 0.7061, 0.8117], ["O", "1a", 0.2078, 0.5893, 0.2889], ["O", "1a", 0.3817, 0.0916, 0.8098], ["O", "1a", 0.6009, 0.9258, 0.2712], ["O", "1a", 0.7113, 0.3762, 0.8073], ["O", "1a", 0.9366, 0.199, 0.2771]], "relaxed_in": "r²SCAN+U (U = 1.4 eV on Ti)", "starting_structure": "a calculated one from the Alexandria database"}, "ground_state": {"method": "r²SCAN+U", "program": "dft", "energy_above_hull_meV_per_atom": 33, "magnetic_order": "antiferromagnetic"}, "notes_on_the_results": {"notes": ["The zone's boundary is listed only where a wave doubles the cell. The softest mode there has 51% of its kinetic energy on Ti, 30% on O and 19% on Al.", "The spectrum has no gap wider than 6 cm⁻¹.", "The forces are those of its calculated antiferromagnetic order at 0 K.", "Its d or f orbitals are ordered, and how its modes split depends on which of their states the search found.", "The remaining notes are on the crystal's structure and ground state.", "The crystal's relaxation began in space group R-3 with 10 atoms in the primitive cell, and didn't keep that symmetry."]}, "run_times": {"this_property": ["r²SCAN+U single point, 640 runs (spin-polarised): from 26 s (20 atoms, 192 k-points) to 6.8 min (80 atoms, 48 k-points) on 16 vCPUs (AMD EPYC), summing to 21 h.", "PBEsol+U single point, 4 runs (20 atoms, spin-polarised): from 15 s (32 k-points, light settings) to 31 s (60 k-points) on 4 vCPUs (AMD EPYC), summing to 88 s.", "PBEsol+U search for the lowest filling of the orbitals, 2 runs (20 atoms, 18 k-points, spin-polarised, light settings): 13 to 85 s each on 4 vCPUs (AMD EPYC).", "PBEsol+U relaxation, 2 runs (20 atoms, spin-polarised): 17 s (200 k-points, 2 steps) and 26 s (60 k-points, 8 steps) on 16 vCPUs (AMD EPYC).", "PBEsol+U single point with band energies, 3 runs (20 atoms, 200 k-points, spin-polarised): from 20 s (bands at 15 k-points) to 39 s (bands at 190 k-points) on 16 vCPUs (AMD EPYC), summing to 81 s.", "PBEsol+U DFPT permittivity and Born charges with their ground state (20 atoms, 72 k-points, 288-point k-mesh for the field's response in a reduced basis, spin-polarised): 5.3 min on 16 vCPUs (AMD EPYC).", "phonopy, phonon spectrum and thermal properties from given force constants (10 atoms): 8 s on 4 vCPUs (AMD EPYC).", "phonopy, phonon density of states from given force constants (10 atoms): 5 s on 4 vCPUs (AMD EPYC).", "phonopy, phonon dispersion from given force constants (10 atoms): 2 s on 4 vCPUs (AMD EPYC).", "Together these used 339 vCPU-hours."]}}